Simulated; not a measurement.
{"formula": "Cs5BrF4", "space_group": "C2/m", "property": "refractive index and optical absorption", "method": {"name": "r²SCAN+rVV10 by independent particles, moved to HSE06's gap, without excitons, local fields, phonons or spin–orbit coupling", "program": "dft", "known_error": "In our tests on 54 crystals with direct gaps over 1.2 eV, it missed the refractive index measured below the gap by 3% on average, while Abbe numbers were about a quarter too high, and absorption near the edge was often only half the measured."}, "notes": ["The onsets rest on HSE06's gap, which is too narrow in such halides, and leave out excitons, which lower a real edge and so take back part of that error. In our tests on five, that gap lay from 1.5 eV under the measured edge of absorption to 0.3 above it.", "The remaining notes are on the crystal's structure and ground state.", "The gap of a halide in r²SCAN+rVV10 is typically 25 to 35% too narrow, by our tests."], "caution": "Some of these results are doubtful; see the notes after them.", "values": {"refractive_index_at_long_wavelengths": 1.58, "electronic_permittivity": 2.5, "refractive_index_at_589_nm": 1.6, "refractive_index_at_589_nm_by_polarisation": {"along b": 1.59, "at 42° from a": 1.6, "at 13° from c": 1.6}, "birefringence_at_long_wavelengths": 0.013, "birefringence_at_589_nm": 0.014, "abbe_number": 55, "onset_of_direct_absorption_at_1_per_μm_eV": 6.24, "onset_above_band_gap_eV": 0.44, "onset_of_direct_absorption_at_10_per_μm_eV": 7.03, "direct_absorption_at_589_nm_per_μm": 0, "efficiency_of_an_ideal_solar_cell_0.5_μm_thick_by_direct_absorption_percent": 0.0}, "structure": {"cell": {"a": 14.124, "b": 4.327, "c": 11.231, "beta": 118.81}, "sites": [["Cs", "2a", 0, 0, 0], ["Cs", "4i", 0.2081, 0, 0.8295], ["Cs", "4i", 0.3834, 0, 0.6378], ["Br", "2c", 0, 0, 0.5], ["F", "4i", 0.1972, 0, 0.2665], ["F", "4i", 0.4093, 0, 0.1014]], "relaxed_in": "r²SCAN+rVV10", "starting_structure": "a calculated one from the Alexandria database"}, "ground_state": {"method": "r²SCAN+rVV10", "program": "dft", "energy_above_hull_meV_per_atom": 50, "magnetic_order": "none"}, "notes_on_the_results": {"notes": ["Every transition is moved up by 0.72 eV, which makes the least direct gap 5.80 eV, as in HSE06. That is also its band gap.", "The transition across r²SCAN+rVV10's least direct gap, at Γ, is weak: its Kane energy 2|p|²/m is 0.44 eV, as a mean over polarisations. The first transition at that point whose mean Kane energy is 1 eV or more lies 0.45 eV higher.", "Direct absorption that is under 1 per μm, but can still matter in a thick piece, begins at the least direct gap of 5.80 eV.", "Some polarisation reaches 1 per μm at 5.98 eV, and at 6.27 eV all of them do, a spread of 0.29 eV. The first polarisation lies along b and the last at 5° from c, 90° apart.", "Up to 13 eV, the mean ε₂, smoothed by 0.1 eV, has a peak of 2.2 at 10.0 eV.", "Spin–orbit coupling, which is left out, narrows the band gap by 0.06 eV, and may move the onsets by as much."]}, "run_times": {"this_property": ["HSE06 single point with band energies (10 atoms, 24 k-points, bands at 4 k-points): 8 s on 16 vCPUs (AMD EPYC).", "r²SCAN+rVV10 single point with independent-particle optics (10 atoms, 81 k-points, 93 bands, k·p interpolation between the k-points): 56 s on 4 vCPUs (Intel Xeon).", "r²SCAN+rVV10 single point with independent-particle optics (10 atoms, 81 k-points, 1 k-point for the optics, 30 empty bands): 39 s on 4 vCPUs (Intel Xeon).", "Together these used 8.5 vCPU-minutes."]}}